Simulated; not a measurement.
{"material": "amorphous SiO₂/largely crystalline HfO₂ with an oxide layer of 50% Be and 50% P", "family": "dipole layers between amorphous silica and largely crystalline hafnia", "design": {"dopant": "Be", "codopant": "P", "share": 50}, "added_cations_1e14_per_cm2": {"Be": 3.63, "P": 3.63}, "method": "Learned potentials made this structure. NEP89 quenched the two films, and PET-MAD relaxed them, and then, with every mass set to 25 u, melted the middle of the stack at 5000 K, held it at 3200 K for 4.5 ps, cooled it to 1400 K in 9 ps and then to 100 K, and relaxed it. r²SCAN at 500 eV (PAW, Γ point, dipole correction) then relaxed it for up to 12 steps, towards 0.12 eV/Å. Atoms tagged 0 stayed where the potentials put them, and those tagged 2 moved as one body. The undoped stacks' and crystalline oxides' values were calculated beforehand in the DFT code, with the same PAW files. A threshold shift is the vacuum step of a blank, which is the same stack with a layer of HfO₂, less this stack's. In trials with P alone, no chain of bonds joined the silica to the hafnia in 3 of 16 cells. The shift of such a cell is that of two separate faces with the oxide between them, and not of a bonded gate stack.", "check_against_measurements": "This method missed its check: for six elements, differences between mean shifts were 0.32 V off, where 0.25 was allowed and predicting no change gives 0.44. That supports a large change's direction, and not its size. The other quantities are unchecked. No measured shift was compared for Be. No measured shift was compared for P.", "limits": "There is no silicon channel, gate metal or fixed charge, and the layer was put at the interface by hand. The potentials have no explicit long-range electrostatics. PET-MAD's energies favour large dipoles more than r²SCAN's do, so it probably exaggerates differences between layers. The slab's free faces can set its gap. The melt's height is fixed by an assumed volume for each oxide, which the added thickness mostly repeats.", "note": "This is one small glass. Its step scatters from glass to glass by 0.6 to 1.2 V, depending on the layer, so only the mean of many is a prediction. A state's shares are as the DFT code divides it among the atoms, and another division would give other shares.", "zero_of_the_shifts": "The blank only adds HfO₂ to HfO₂, which should shift nothing, yet its vacuum step lies 0.26 ± 0.05 V from that of the stack with no layer, for an unknown cause. So the zero of these shifts is unsure by about that much, and those from the blank were mostly more negative than the measured ones. This layer's mean shift is negative from the blank and positive from the stack with no layer, so the calculation doesn't show which way it moves a threshold.", "threshold_shift_of_all_cells_V": {"mean": -0.254, "standard_error": 0.106, "cells": 126, "mean_from_the_stack_with_no_layer": 0.026}, "r2SCAN": {"vacuum_step_hafnia_less_silica_eV": 1.497, "slab_gap_eV": 2.559, "highest_filled_state_shares": {"O": 0.96, "Si": 0.0, "Hf": 0.04, "Be": 0.0, "P": 0.0}, "lowest_empty_state_shares": {"O": 0.68, "Si": 0.31, "Hf": 0.0, "Be": 0.0, "P": 0.0}, "threshold_shift_V": -3.09, "largest_force_left_eV_per_angstrom": 0.109, "dopants": {"Be": {"effective_coordination_number": 2.88, "oxygen_bond_angstrom": 1.547, "share_of_its_oxygens_on_Si": 0.18, "share_of_its_oxygens_on_Hf": 0.64}, "P": {"effective_coordination_number": 3.94, "oxygen_bond_angstrom": 1.541, "share_of_its_oxygens_on_Si": 0.12, "share_of_its_oxygens_on_Hf": 0.75}}, "Si_O_Si_bridges": 45, "oxygens_on_one_Si": 5, "O_O_bonds": 0}, "structure_from_the_learned_potentials": {"cell_angstrom": [10.5, 10.5, 29.0], "elements": "O O O Si O O Si O O Si Si Si O O Si Si O Si O Si O Si Si Si O O Si O Si O O O Si Si O O Si O O Si O O Si O O O O O O O O O O Si O Si Si O O Si O O O O O O O O Si O O O O O O O Hf Hf Hf Hf Hf Hf O Hf O Hf O O O O Hf O Hf O O O Hf O O Hf O O O O O O Hf Hf O O O O Hf Hf O O O O O O O O O O Hf O O O O O Hf Hf Hf Hf O Hf O Hf O O O O O Hf O O O Be P O Be Be O O O O P O O P O O P O Be O", "tags": "1001000010000011101111011111001000101000010000101111001100011000011101012112222121111112122211222211221111112121212121112122212122112222121212211111111111111111111111", "positions_angstrom": [[10.163, 9.819, 11.442], [1.394, 6.51, 7.472], [8.62, 4.161, 5.215], [0.6, 6.102, 10.866], [8.257, 10.079, 8.755], [5.277, 7.773, 5.687], [3.845, 8.242, 6.255], [9.301, 0.424, 6.653], [3.849, 6.885, 12.007], [4.896, 7.31, 8.965], [1.675, 0.043, 8.84], [8.517, 4.153, 8.343], [9.757, 8.275, 7.386], [2.667, 0.768, 7.804], [8.501, 9.934, 10.329], [7.088, 2.087, 11.07], [5.784, 2.113, 12.014], [6.628, 7.547, 6.541], [4.322, 5.937, 9.55], [1.164, 0.135, 11.782], [4.072, 2.228, 10.007], [7.594, 6.9, 13.307], [4.367, 3.67, 6.258], [4.961, 8.055, 11.904], [8.446, 8.385, 10.764], [10.211, 4.822, 11.278], [8.603, 4.647, 11.252], [0.348, 7.278, 11.981], [2.022, 5.938, 6.09], [6.277, 7.185, 8.108], [5.2, 8.268, 10.289], [3.202, 4.806, 6.123], [3.911, 0.792, 6.793], [8.727, 9.536, 7.304], [6.577, 2.436, 9.561], [3.847, 7.892, 7.859], [9.605, 8.29, 11.961], [3.892, 2.138, 5.835], [4.679, 3.568, 7.847], [0.535, 7.675, 8.193], [0.061, 2.708, 6.384], [8.182, 3.132, 11.611], [7.195, 4.681, 5.885], [7.486, 8.92, 6.473], [1.434, 8.998, 8.437], [0.747, 5.16, 5.373], [8.747, 8.108, 13.287], [3.81, 9.864, 6.012], [0.105, 6.919, 9.557], [7.76, 0.586, 11.117], [6.239, 7.61, 12.765], [0.72, 1.587, 12.172], [7.202, 4.192, 7.423], [10.064, 4.243, 6.034], [7.947, 5.767, 12.186], [3.662, 5.638, 10.998], [5.148, 2.332, 8.776], [7.341, 6.294, 5.824], [0.371, 0.977, 8.639], [4.351, 2.727, 11.535], [2.03, 0.013, 10.418], [2.702, 7.331, 5.5], [9.688, 4.899, 7.486], [8.979, 2.593, 8.46], [5.714, 4.137, 5.407], [2.072, 5.483, 10.8], [4.416, 4.349, 11.561], [8.18, 4.902, 9.713], [9.943, 1.676, 7.508], [3.398, 8.582, 14.744], [5.21, 1.019, 7.789], [4.365, 9.425, 12.579], [9.78, 0.886, 23.785], [2.641, 4.77, 16.627], [3.122, 1.959, 19.859], [1.031, 3.279, 21.769], [2.784, 4.696, 22.25], [1.031, 2.033, 23.357], [8.037, 7.278, 23.36], [8.277, 4.579, 15.965], [6.283, 4.697, 22.25], [1.531, 1.252, 19.192], [1.846, 2.581, 14.435], [8.011, 8.716, 19.697], [4.733, 3.985, 17.622], [6.033, 0.151, 17.836], [5.855, 1.002, 16.158], [8.042, 8.527, 21.778], [7.639, 9.36, 17.839], [1.033, 5.806, 21.97], [9.784, 9.942, 22.263], [1.035, 8.528, 21.777], [7.548, 5.542, 19.192], [8.971, 7.15, 18.744], [9.787, 8.574, 23.74], [2.782, 8.576, 23.733], [8.032, 2.031, 23.355], [2.781, 3.329, 23.725], [4.703, 5.646, 15.607], [8.134, 7.633, 16.609], [9.782, 3.327, 23.73], [4.532, 0.558, 21.966], [2.804, 7.334, 19.974], [6.889, 3.4, 15.436], [7.119, 5.914, 17.316], [0.492, 4.779, 18.251], [4.61, 7.66, 16.227], [4.66, 3.154, 19.594], [4.534, 5.81, 21.962], [4.604, 9.191, 17.826], [6.28, 3.327, 23.721], [3.038, 4.598, 20.019], [2.781, 9.944, 22.259], [4.666, 8.133, 19.62], [2.787, 6.133, 23.778], [6.185, 4.483, 20.12], [8.035, 0.554, 21.971], [9.419, 4.779, 20.114], [4.234, 6.744, 18.008], [9.834, 9.548, 20.134], [2.782, 0.888, 23.781], [7.708, 6.268, 14.749], [1.03, 0.556, 21.972], [4.53, 3.284, 21.767], [6.282, 9.945, 22.258], [6.482, 7.191, 19.742], [6.284, 6.134, 23.778], [6.195, 9.678, 20.072], [8.038, 3.279, 21.769], [8.035, 5.807, 21.966], [0.618, 2.173, 15.933], [1.144, 8.547, 19.636], [4.531, 2.034, 23.351], [4.536, 7.28, 23.356], [9.783, 6.132, 23.782], [9.784, 4.694, 22.255], [9.766, 8.884, 16.311], [1.034, 7.279, 23.361], [9.825, 3.525, 15.452], [6.285, 8.576, 23.73], [2.495, 9.942, 20.027], [4.534, 8.532, 21.774], [6.28, 0.887, 23.779], [2.538, 5.748, 18.548], [9.594, 6.227, 16.433], [5.826, 1.706, 18.984], [8.651, 3.914, 18.048], [3.357, 2.148, 14.37], [0.024, 10.139, 16.672], [0.909, 9.923, 17.976], [1.731, 2.379, 12.954], [10.348, 6.349, 17.736], [1.806, 2.089, 17.473], [3.652, 0.557, 14.377], [1.096, 7.164, 18.144], [3.246, 2.318, 12.589], [9.931, 3.902, 18.946], [6.349, 8.226, 15.8], [9.688, 0.902, 16.944], [4.088, 4.394, 16.283], [1.951, 9.771, 12.946], [10.382, 2.53, 19.357], [3.338, 9.74, 13.753], [4.268, 3.123, 15.338], [5.824, 2.404, 15.652], [0.929, 0.103, 15.514]]}, "structure_after_r2SCAN": {"cell_angstrom": [10.5, 10.5, 29.0], "elements": "O O O Si O O Si O O Si Si Si O O Si Si O Si O Si O Si Si Si O O Si O Si O O O Si Si O O Si O O Si O O Si O O O O O O O O O O Si O Si Si O O Si O O O O O O O O Si O O O O O O O Hf Hf Hf Hf Hf Hf O Hf O Hf O O O O Hf O Hf O O O Hf O O Hf O O O O O O Hf Hf O O O O Hf Hf O O O O O O O O O O Hf O O O O O Hf Hf Hf Hf O Hf O Hf O O O O O Hf O O O Be P O Be Be O O O O P O O P O O P O Be O", "tags": "1001000010000011101111011111001000101000010000101111001100011000011101012112222121111112122211222211221111112121212121112122212122112222121212211111111111111111111111", "positions_angstrom": [[9.999, 9.819, 11.322], [1.394, 6.51, 7.472], [8.62, 4.161, 5.215], [0.527, 6.11, 10.87], [8.257, 10.079, 8.755], [5.277, 7.773, 5.687], [3.845, 8.242, 6.255], [9.301, 0.424, 6.653], [3.788, 6.873, 11.987], [4.896, 7.31, 8.965], [1.675, 0.043, 8.84], [8.517, 4.153, 8.343], [9.757, 8.275, 7.386], [2.667, 0.768, 7.804], [8.437, 9.937, 10.345], [6.973, 2.087, 11.116], [5.625, 2.07, 11.998], [6.628, 7.547, 6.541], [4.313, 5.941, 9.551], [0.97, 0.187, 11.672], [4.022, 2.208, 9.956], [7.379, 6.962, 13.223], [4.367, 3.67, 6.258], [4.785, 8.138, 11.864], [8.316, 8.37, 10.735], [10.108, 4.859, 11.315], [8.494, 4.672, 11.267], [0.261, 7.318, 11.941], [2.022, 5.938, 6.09], [6.277, 7.185, 8.108], [5.05, 8.341, 10.245], [3.202, 4.806, 6.123], [3.911, 0.792, 6.793], [8.727, 9.536, 7.304], [6.549, 2.461, 9.577], [3.847, 7.892, 7.859], [9.469, 8.263, 11.933], [3.892, 2.138, 5.835], [4.679, 3.568, 7.847], [0.535, 7.675, 8.193], [0.061, 2.708, 6.384], [8.037, 3.172, 11.654], [7.195, 4.681, 5.885], [7.486, 8.92, 6.473], [1.434, 8.998, 8.437], [0.747, 5.16, 5.373], [8.632, 8.066, 13.262], [3.81, 9.864, 6.012], [0.063, 6.903, 9.527], [7.655, 0.593, 11.098], [6.146, 7.821, 12.622], [0.48, 1.653, 11.901], [7.202, 4.192, 7.423], [10.064, 4.243, 6.034], [7.78, 5.83, 12.103], [3.601, 5.629, 10.982], [5.148, 2.332, 8.776], [7.341, 6.294, 5.824], [0.371, 0.977, 8.639], [4.19, 2.696, 11.518], [1.978, -0.004, 10.415], [2.702, 7.331, 5.5], [9.688, 4.899, 7.486], [8.979, 2.593, 8.46], [5.714, 4.137, 5.407], [2.002, 5.505, 10.768], [4.317, 4.316, 11.523], [8.152, 4.895, 9.699], [9.943, 1.676, 7.508], [2.939, 8.568, 14.647], [5.21, 1.019, 7.789], [4.053, 9.436, 12.548], [8.993, 0.901, 23.721], [1.962, 4.744, 16.563], [2.333, 1.984, 19.809], [0.244, 3.294, 21.705], [1.997, 4.711, 22.186], [0.244, 2.049, 23.293], [7.25, 7.293, 23.296], [7.688, 4.601, 15.874], [5.496, 4.712, 22.185], [0.776, 1.264, 19.12], [1.365, 2.491, 14.278], [7.258, 8.716, 19.656], [4.072, 4.009, 17.596], [5.339, 0.184, 17.835], [5.268, 1.092, 16.179], [7.255, 8.543, 21.713], [6.959, 9.395, 17.795], [0.246, 5.822, 21.906], [8.997, 9.958, 22.199], [0.248, 8.543, 21.712], [6.772, 5.54, 19.095], [8.236, 7.151, 18.704], [9.0, 8.59, 23.675], [1.995, 8.592, 23.669], [7.245, 2.046, 23.291], [1.994, 3.344, 23.661], [4.027, 5.65, 15.561], [7.487, 7.678, 16.587], [8.994, 3.342, 23.666], [3.745, 0.573, 21.902], [2.045, 7.36, 19.906], [6.304, 3.446, 15.27], [6.418, 5.938, 17.194], [-0.238, 4.79, 18.228], [4.018, 7.646, 16.219], [3.892, 3.17, 19.572], [3.747, 5.826, 21.898], [3.934, 9.187, 17.738], [5.493, 3.343, 23.657], [2.28, 4.625, 19.94], [1.994, 9.96, 22.195], [3.914, 8.145, 19.572], [2.0, 6.149, 23.714], [5.419, 4.507, 20.047], [7.248, 0.57, 21.906], [8.625, 4.758, 20.03], [3.531, 6.741, 17.98], [9.069, 9.567, 20.063], [1.995, 0.903, 23.717], [7.21, 6.306, 14.63], [0.243, 0.571, 21.908], [3.743, 3.3, 21.702], [5.495, 9.961, 22.194], [5.734, 7.196, 19.648], [5.497, 6.15, 23.713], [5.434, 9.682, 19.992], [7.251, 3.294, 21.704], [7.248, 5.823, 21.902], [0.034, 2.199, 15.775], [0.371, 8.57, 19.582], [3.744, 2.049, 23.287], [3.748, 7.296, 23.292], [8.996, 6.148, 23.718], [8.997, 4.709, 22.19], [9.056, 8.952, 16.14], [0.247, 7.294, 23.297], [9.274, 3.602, 15.302], [5.498, 8.592, 23.666], [1.712, 9.964, 19.938], [3.746, 8.548, 21.71], [5.493, 0.903, 23.715], [1.804, 5.786, 18.493], [8.934, 6.261, 16.412], [5.059, 1.715, 18.99], [7.941, 3.914, 17.926], [2.868, 2.113, 14.442], [-0.647, 10.181, 16.512], [0.131, 9.954, 17.871], [1.452, 2.416, 12.782], [9.625, 6.351, 17.746], [1.101, 2.099, 17.382], [3.275, 0.56, 14.322], [0.355, 7.191, 18.088], [2.976, 2.337, 12.464], [9.182, 3.901, 18.874], [5.729, 8.216, 15.712], [9.033, 0.978, 16.675], [3.428, 4.414, 16.266], [1.622, 9.807, 12.88], [9.615, 2.52, 19.263], [2.989, 9.742, 13.699], [3.682, 3.139, 15.332], [5.252, 2.482, 15.645], [0.339, 0.085, 15.394]]}, "run_times": ["melt and quench of 2 cells with the learned potential PET-MAD, 64 runs (166 atoms): 2,256 to 5,092 s each on 4 vCPUs (AMD EPYC, Intel Xeon).", "r²SCAN relaxation, 126 runs (166 atoms): 120 to 810 s each on 16 vCPUs (AMD EPYC, Intel Xeon).", "HSE06 single point, 4 runs (166 atoms): 592 to 668 s each on 16 vCPUs (AMD EPYC, Intel Xeon)."]}